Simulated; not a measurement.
{"formula": "BaCaGa2Si2", "space_group": "P6_3/mmc", "property": "relaxed structure and formation energy", "method": {"name": "r²SCAN", "program": "dft", "known_error": "On alloys and other crystals with few anions or none in our tests, it missed measured formation enthalpies by 0.05 eV per atom and volumes by 1.5% on average. Its competing phases and elements may have used any of our builds. Put on one zero, their energies agreed within 0.13 meV per atom in nine of ten, but about one magnetic run in fifty ended in another state."}, "notes": ["A learned potential took the relaxation's first steps, and DFT finished it. No distortion of lower symmetry was looked for, except any that an order of spins or orbitals brings, so the crystal may be unstable against one.", "The hull is built from a list of measured and predicted phases of these elements, in the same method. Most of those were relaxed by a learned potential and then loosely by DFT, which in a few left the potential's cell as it was.", "The states at the Fermi level are averaged over about 0.1 eV.", "The formation energy is relative to bcc Ba, fcc Ca, α-Ga and diamond Si.", "Our list of phases has no other structure of this formula, so none was compared."], "values": {"formation_energy_eV_per_atom": -0.539, "energy_above_hull_meV_per_atom": 5, "cohesive_energy_eV_per_atom": 3.73, "band_gap_eV": 0.0, "states_at_fermi_level_per_eV_per_atom": 0.37, "unenhanced_sommerfeld_coefficient_mJ_per_K2_per_mol_of_atoms": 0.88, "density_g_per_cm3": 4.29, "volume_Å3_per_atom": 24.09, "magnetic_order": "none", "dimensions_of_bonding": 3, "is_polar": false, "nearest_neighbours_Å": {"Ga–Si": 2.41, "Ca–Si": 3.19, "Ba–Ga": 3.45}, "neighbours": {"Ba": "6 Ga at 3.45 Å, 6 Si at 3.63 Å and 6 Ba at 4.16 Å", "Ca": "6 Si at 3.19 Å and 6 Ga at 3.36 Å", "Ga": "3 Si at 2.41 Å, 3 Ca at 3.36 Å and 3 Ba at 3.45 Å", "Si": "3 Ga at 2.41 Å, 3 Ca at 3.19 Å and 3 Ba at 3.63 Å"}, "lowest_mixture_of_other_formulas": [{"formula": "BaGaSi", "space_group": "P-6m2", "share_of_atoms": 0.5, "formation_energy_eV_per_atom": -0.555, "structure_is_from": "the Materials Project"}, {"formula": "CaGaSi", "space_group": "P6_3/mmc", "share_of_atoms": 0.5, "formation_energy_eV_per_atom": -0.535, "structure_is_by_analogy": true}], "energy_above_that_mixture_meV_per_atom": 5}, "structure": {"cell": {"a": 4.158, "c": 19.304}, "sites": [["Ba", "2b", 0, 0, 0.25], ["Ca", "2a", 0, 0, 0], ["Ga", "4f", "1/3", "2/3", 0.1216], ["Si", "4f", "1/3", "2/3", 0.6089]], "relaxed_in": "r²SCAN", "before_relaxation": {"source": "a calculated one from the Open Quantum Materials Database", "space_group": "P6_3/mmc", "cell": {"a": 4.191, "c": 19.173}, "sites": [["Ba", "2b", 0, 0, 0.25], ["Ca", "2a", 0, 0, 0], ["Ga", "4f", "1/3", "2/3", 0.1203], ["Si", "4f", "1/3", "2/3", 0.6088]]}}, "notes_on_the_results": {"notes": ["No moments survive from a start with parallel spins."]}, "run_times": {"relaxation_and_ground_state": ["The learned potential PET-MAD, first guess at the structure, which DFT may not use (12 atoms): 10 s on 4 vCPUs (AMD EPYC).", "r²SCAN single point, 4 runs (12 atoms): from 15 s (162 k-points, light settings) to 33 s (72 k-points, spin-polarised) on 4 vCPUs (Intel Xeon), summing to 87 s.", "r²SCAN relaxation (12 atoms, 162 k-points, 6 steps): 14 s on 16 vCPUs (Intel Xeon).", "r²SCAN single point with band energies (12 atoms, 200 k-points, bands at 96 k-points): 10 s on 16 vCPUs (Intel Xeon).", "Together these used 13 vCPU-minutes."]}}